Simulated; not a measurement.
{"formula": "Mg4NiAg3", "space_group": "P4/mmm", "property": "relaxed structure and formation energy", "method": {"name": "r²SCAN", "program": "dft", "known_error": "On alloys and other crystals with few anions or none in our tests, it missed measured formation enthalpies by 0.05 eV per atom and volumes by 1.5% on average. Its competing phases and elements may have used any of our builds. Put on one zero, their energies agreed within 0.13 meV per atom in nine of ten, but about one magnetic run in fifty ended in another state."}, "notes": ["A learned potential took the relaxation's first steps, and DFT finished it. No distortion of lower symmetry was looked for, except any that an order of spins or orbitals brings, so the crystal may be unstable against one.", "The hull is built from a list of measured and predicted phases of these elements, in the same method. Most of those were relaxed by a learned potential and then loosely by DFT, which in a few left the potential's cell as it was.", "In our tests the cohesive energies of 22 transition metals missed by 0.4 eV per atom on average, and a compound carries its elements' errors in proportion.", "The states at the Fermi level are averaged over about 0.1 eV.", "A label such as Mg1 counts that element's sites, in the structure's order.", "The formation energy is relative to hcp Mg, ferromagnetic fcc Ni and fcc Ag.", "Our list of phases has no other structure of this formula, so none was compared."], "structure": {"cell": {"a": 3.186, "c": 13.348}, "sites": [["Mg", "2g", 0, 0, 0.1072], ["Mg", "2g", 0, 0, 0.3688], ["Ni", "1c", 0.5, 0.5, 0], ["Ag", "1d", 0.5, 0.5, 0.5], ["Ag", "2h", 0.5, 0.5, 0.2364]], "relaxed_in": "r²SCAN", "before_relaxation": {"source": "a calculated one from the Alexandria database", "space_group": "P4/mmm", "cell": {"a": 3.188, "c": 13.783}, "sites": [["Mg", "2g", 0, 0, 0.1061], ["Mg", "2g", 0, 0, 0.3692], ["Ni", "1c", 0.5, 0.5, 0], ["Ag", "1d", 0.5, 0.5, 0.5], ["Ag", "2h", 0.5, 0.5, 0.2371]]}}, "values": {"formation_energy_eV_per_atom": -0.165, "energy_above_hull_meV_per_atom": 29, "cohesive_energy_eV_per_atom": 2.68, "band_gap_eV": 0.0, "states_at_fermi_level_per_eV_per_atom": 0.35, "unenhanced_sommerfeld_coefficient_mJ_per_K2_per_mol_of_atoms": 0.83, "density_g_per_cm3": 5.88, "volume_Å3_per_atom": 16.94, "magnetic_order": "none", "list_of_orders": [{"order": "parallel spins (0.4 μB on Ni)", "energy_meV_per_magnetic_atom": -4.0}, {"order": "spins opposed in all of the Ni–Ni pairs at 13.35 Å (0.3 μB on Ni)", "energy_meV_per_magnetic_atom": -0.6}, {"order": "no moments", "energy_meV_per_magnetic_atom": 0}], "dimensions_of_bonding": 3, "is_polar": false, "nearest_neighbours_Å": {"Mg–Ni": 2.67, "Mg–Ag": 2.84}, "neighbours": {"Mg1": "4 Ni at 2.67 Å, 4 Ag at 2.84 Å and 5 Mg (1 at 2.86 and 4 at 3.19 Å)", "Mg2": "8 Ag (4 at 2.85 and 4 at 2.86 Å) and 4 Mg at 3.19 Å", "Ni": "8 Mg at 2.67 Å and 2 Ag at 3.16 Å", "Ag1": "8 Mg at 2.85 Å and 4 Ag at 3.19 Å", "Ag2": "8 Mg (4 at 2.84 and 4 at 2.86 Å), 1 Ni at 3.16 Å and 4 Ag at 3.19 Å"}, "shortest_distances_of_other_pairs_Å": {"Ni–Ni": 3.19}, "lowest_mixture_of_other_formulas": [{"formula": "MgAg", "space_group": "Pm-3m", "share_of_atoms": 0.75, "formation_energy_eV_per_atom": -0.211, "structure_is_from": "the Materials Project"}, {"formula": "Mg2Ni", "space_group": "P6_222", "share_of_atoms": 0.125, "formation_energy_eV_per_atom": -0.123, "structure_is_from": "the Materials Project"}, {"formula": "MgNi2", "space_group": "P6_3/mmc", "share_of_atoms": 0.125, "formation_energy_eV_per_atom": -0.167, "structure_is_from": "the Materials Project"}], "energy_above_that_mixture_meV_per_atom": 29}, "notes_on_the_results": {"notes": ["No state is clearly lower than this one, of those found from eight collinear starts. The list's distances and energies, per Ni, are from rougher runs with fewer k-points, on the structure relaxed from parallel spins. With the two compared states relaxed and with the full k-points, this state lies 0.3 meV per Ni below parallel spins."]}, "run_times": {"relaxation_and_ground_state": ["The learned potential PET-OMat, first guess at the structure, which DFT may not use (8 atoms): 15 s on 4 vCPUs (AMD EPYC).", "r²SCAN single point, 10 runs: from 8 s (8 atoms, 256 k-points, light settings) to 43 s (8 atoms, 676 k-points, spin-polarised) on 4 vCPUs (AMD EPYC), summing to 3.5 min.", "r²SCAN single point, 3 runs (16 atoms, spin-polarised): from 20 s (128 k-points, light settings) to 40 s (338 k-points) on 16 vCPUs (AMD EPYC), summing to 97 s.", "r²SCAN relaxation (8 atoms, 256 k-points, 8 steps): 25 s on 4 vCPUs (AMD EPYC).", "r²SCAN relaxation (8 atoms, 256 k-points, spin-polarised, 5 steps): 14 s on 16 vCPUs (AMD EPYC).", "r²SCAN single point (16 atoms, 128 k-points, spin-polarised, light settings): 45 s on 16 vCPUs (AMD EPYC).", "r²SCAN single point with band energies (8 atoms, 324 k-points, bands at 175 k-points): 18 s on 4 vCPUs (AMD EPYC).", "Together these used 60 vCPU-minutes."]}}